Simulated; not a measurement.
{"formula": "CoIn3", "space_group": "P4_2/mnm", "property": "Seebeck coefficient against doping and temperature", "of": {"carriers": "holes"}, "method": {"name": "Boltzmann equation at a constant relaxation time, on r²SCAN's bands with spin–orbit coupling", "program": "The DFT code and BoltzTraP2 26.3.1", "known_error": "In our tests on six undoped semimetals at 300 K, it had the wrong sign in four, and missed the measured coefficients by 9 to 177 μV/K. In later tests with the DFT code on ScAs and WSi₂, whose bands overlap by over 1 eV, it had the right signs, and missed their small coefficients by up to 7 μV/K. Our only test on a doped crystal whose bands overlap by over 0.1 eV in r²SCAN was Cu₃SbSe₄, which is really a semiconductor, and there it missed measured coefficients by up to 340 μV/K."}, "notes": ["BoltzTraP2 interpolated the bands from 628 k-points that symmetry leaves distinct, and misses further points near the edges by about 5 meV.", "Each mass is that of one parabolic band with as many holes and the same conductivity or Seebeck coefficient. Those are of the holes alone, and count the undoped crystal's own among them.", "The values without an axis are for grains of all orientations side by side.", "While one sign of carrier conducts, the coefficient depends on how the relaxation time changes with energy, and not on its length. The second set of values has scattering in proportion to the density of states, which in doped crystals missed measurements by more, nearly always falling short, and sometimes had the wrong sign. Among undoped semimetals it had the measured sign in CoSi, NbP, NbAs, TaAs and ScAs, but on r²SCAN's bands not in Fe₂VAl.", "Doping only moves the Fermi level in the static crystal's bands, which is crude at 10²¹ per cm³. Phonon drag and polarons are left out, and whether the crystal can be so doped or so heated isn't calculated."], "caution": "Some of these results are doubtful; see the notes after them.", "structure": {"cell": {"a": 6.808, "c": 7.074}, "sites": [["Co", "4f", 0.1529, 0.1529, 0], ["In", "4c", 0, 0.5, 0], ["In", "8j", 0.3458, 0.3458, 0.2581]], "relaxed_in": "r²SCAN", "starting_structure": "a measured one from the Crystallography Open Database"}, "values": {"net_doping_per_cm3": [1e+18, 1e+19, 1e+20, 1e+21], "seebeck_coefficient_microvolt_per_K": {"300 K": [-6, -6, -6, -12], "600 K": [-21, -21, -21, -24], "900 K": [-44, -44, -43, -44]}, "seebeck_coefficient_with_scattering_by_density_of_states_microvolt_per_K": {"300 K": [-19, -19, -21, -36], "600 K": [-29, -29, -32, -54], "900 K": [-35, -35, -38, -58]}, "seebeck_coefficient_by_axis_microvolt_per_K": {"a": {"300 K": [-12, -12, -13, -19], "600 K": [-29, -29, -29, -33], "900 K": [-49, -49, -49, -52]}, "c": {"300 K": [5, 5, 5, -2], "600 K": [-8, -8, -7, -10], "900 K": [-35, -34, -34, -32]}}, "conductivity_over_relaxation_time_1e18_per_ohm_m_s": {"300 K": [98, 98, 97, 89], "600 K": [99, 99, 98, 89], "900 K": [100, 100, 100, 91]}, "conductivity_over_relaxation_time_by_axis_1e18_per_ohm_m_s": {"a": {"300 K": [92, 91, 90, 77], "600 K": [92, 92, 91, 79], "900 K": [95, 95, 94, 83]}, "c": {"300 K": [110, 110, 110, 110], "600 K": [110, 110, 110, 110], "900 K": [120, 120, 120, 110]}}, "undoped_seebeck_coefficient_microvolt_per_K": {"300 K": -6, "600 K": -21, "900 K": -44}, "undoped_seebeck_coefficient_with_scattering_by_density_of_states_microvolt_per_K": {"300 K": -19, "600 K": -29, "900 K": -35}, "undoped_seebeck_coefficient_by_axis_microvolt_per_K": {"a": {"300 K": -12, "600 K": -29, "900 K": -49}, "c": {"300 K": 5, "600 K": -8, "900 K": -35}}, "undoped_conductivity_over_relaxation_time_1e18_per_ohm_m_s": {"300 K": 98, "600 K": 99, "900 K": 100}, "undoped_conductivity_over_relaxation_time_by_axis_1e18_per_ohm_m_s": {"a": {"300 K": 92, "600 K": 92, "900 K": 95}, "c": {"300 K": 110, "600 K": 110, "900 K": 120}}, "undoped_carriers_of_each_sign_per_cm3": {"300 K": 8e+20, "600 K": 9e+20, "900 K": 1.1e+21}, "fermi_level_below_the_valence_band_top_eV": {"300 K": [0.3, 0.3, 0.3, 0.38], "600 K": [0.29, 0.29, 0.3, 0.36], "900 K": [0.28, 0.28, 0.29, 0.35]}, "conductivity_mass_in_electron_masses": {"300 K": [0.48, 0.48, 0.5, 0.7], "600 K": [0.59, 0.59, 0.6, 0.82], "900 K": [0.79, 0.79, 0.81, 1.0]}, "seebeck_mass_in_electron_masses": {"300 K": [0.89, 0.88, 0.85, 0.51], "600 K": [0.82, 0.81, 0.8, 0.57], "900 K": [0.76, 0.76, 0.75, 0.57]}, "overlap_of_these_bands_eV": 0.59}, "ground_state": {"method": "r²SCAN", "program": "dft", "energy_above_hull_meV_per_atom": 0, "magnetic_order": "none"}, "notes_on_the_results": {"notes": ["The undoped crystal's own electrons and holes change the coefficient by 10 μV/K or more up to 10²¹ per cm³ at 300 K, up to 10²¹ at 600 K and up to 10²¹ at 900 K, and the second set's often at heavier doping and lower temperature too. Those values, of which some even have their sign reversed, hang on the overlap, and on giving electrons and holes the same relaxation time.", "The bands have an overlap of 0.59 eV, against an overlap of 0.61 eV without spin–orbit coupling. A narrow gap or an overlap can change much with the method, and these results with it.", "Within 0.3 eV of their top, the valence bands have maxima at A (one valley, shared by 2 bands) and at a point near k = (0, 0, 0.32) (2 valleys, 0.15 eV lower). Here k is in the reciprocal axes of the conventional cell. Valleys with a barrier of under 15 meV between them count as one.", "If the real crystal has a gap, even HSE06 may leave it too narrow or closed, since the structure was relaxed without one, which can move the bonds that set it.", "The undoped values hang on the overlap, and the coefficient above all on the assumption that electrons and holes have the same relaxation time.", "No doping that was calculated gives the coefficient the carriers' own sign, so they have no power factor.", "The remaining notes are on the crystal's structure and ground state.", "Learned potentials relaxed some other structures of this formula and put them higher, and DFT didn't calculate them, so one may still be lower."]}, "run_times": {"this_property": ["r²SCAN+SOC single point with band energies, 6 runs (16 atoms, 150 k-points): from 31 s (bands at 24 k-points) to 1.7 min (bands at 130 k-points) on 16 vCPUs (AMD EPYC), summing to 7.8 min.", "BoltzTraP2, band interpolation and Boltzmann transport (16 atoms, 21 bands, 628 irreducible k-points): 13 s on 4 vCPUs (AMD EPYC).", "BoltzTraP2, band interpolation and search for valleys (16 atoms, 21 bands, 628 irreducible k-points): 7 s on 4 vCPUs (AMD EPYC).", "Together these used 2.1 vCPU-hours."]}}